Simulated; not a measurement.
{"formula": "Fe3GaN", "space_group": "R-3m", "property": "orbital make-up of the electronic states", "method": {"name": "r²SCAN, with Löwdin's projections of the states", "program": "our DFT code", "known_error": "In our tests on 61 crystals, our DFT code and VASP agreed within 0.05 eV on a centre and 1 point on a share nine times in ten, but another choice of orbitals often changes a share by 10 to 60% of itself, and typically moves a centre by 0.1 eV, or by 0.3 for an early metal's d and 0.7 for a metal's p."}, "notes": ["Our DFT code projects the states on free atoms' orbitals, made orthogonal by Löwdin's method, and our own script averages over energy, so counts and shares are approximate.", "A shell's centre is the mean energy of the middle 80% of its filled states, over all its element's atoms, and its marks are the means around their 10% and 90% points. Its count includes its share of the bonds, so a formally empty shell has one too.", "What a shell has below the lowest energy that is counted, as in the 2s bands of N, O and F, is left out, so its count can be short.", "Energies are from the Fermi level, and states are counted down to −12 eV, or −17 for Ga 4s. A shell may have gaps between its marks, so its centre is a mean and needn't be a level. Weight in a distant band can pull a mark far out, and the centre too.", "Densities of states are of both spins, and are converged to about 5%, except beside narrow peaks and in dips. Those at the Fermi level are averaged over about 0.1 eV, so beside a steep edge they take in its tail.", "The rest of the states lies in shells that aren't named, such as most elements' outer s, or in no orbital, as between the atoms. Most metals' empty p shells aren't projected on, so their neighbours' counts and shares take in part of that weight.", "The remaining notes are on the crystal's structure and ground state.", "r²SCAN can give a metal moments that are too large, or that the real one lacks, and can choose the wrong order.", "r²SCAN puts the magnetic metals Cr, Fe and Co too low in energy beside many of their compounds, so this crystal's energy above the hull may be too high."], "caution": "The crystal's structure or ground state is in some doubt; see the notes after the results.", "structure": {"cell": {"a": 5.311, "c": 6.841}, "sites": [["Fe", "9d", 0.5, 0, 0.5], ["Ga", "3b", 0, 0, 0.5], ["N", "3a", 0, 0, 0]], "relaxed_in": "r²SCAN", "starting_structure": "a calculated one from the Materials Project"}, "values": {"filled_shells": {"Fe 3d": {"electrons_per_atom": 6.7, "centre_eV": -2.95, "lower_mark_eV": -5.9, "upper_mark_eV": -0.9}, "Ga 4s": {"electrons_per_atom": 1.3, "centre_eV": -7.92, "lower_mark_eV": -9.6, "upper_mark_eV": -3.9}, "Ga 4p": {"electrons_per_atom": 2.6, "centre_eV": -3.93, "lower_mark_eV": -7.2, "upper_mark_eV": -1.4}, "N 2p": {"electrons_per_atom": 4.3, "centre_eV": -7.22, "lower_mark_eV": -9.0, "upper_mark_eV": -3.8}}, "states_at_the_fermi_level_per_eV_per_atom": 0.19, "mean_states_per_eV_per_atom_in_ranges_from_the_fermi_level": {"−1.5 to 0 eV": 0.61, "−0.3 to 0 eV": 0.53, "0 to 0.3 eV": 0.28, "0 to 1.5 eV": 0.85}, "shares_at_the_fermi_level_percent": {"Fe 3d": 86, "N 2p": 5, "Ga 4p": 4, "Ga 4s": 1, "the rest": 5}, "states_at_the_fermi_level_per_eV_per_atom_of_its_element": {"Fe 3d": 0.27, "Ga 4s": 0.01, "Ga 4p": 0.033, "N 2p": 0.045}}, "ground_state": {"method": "r²SCAN", "program": "our DFT code", "energy_above_hull_meV_per_atom": 175, "magnetic_order": "antiferromagnetic"}, "notes_on_the_results": {"notes": ["Within 1.5 eV of the Fermi level the density of states, per eV and atom and averaged over about 0.1 eV, is highest (1.71) at +1.15 eV. It stays above half of that from +0.83 to +1.33 eV. Within 1.5 eV of the Fermi level it is lowest (0.17) at +0.05 eV.", "The remaining notes are on the crystal's structure and ground state.", "The crystal's relaxation began in space group Pm-3m with 5 atoms in the primitive cell, and didn't keep that symmetry.", "Against the structure on which the magnetic orders were first compared, the lowest one's relaxation strains the crystal by up to 4.2%.", "The ground state's bands, in r²SCAN, touch or overlap only slightly, and that functional can close a real gap."]}, "run_times": {"this_property": ["Our DFT code, r²SCAN single point with density of states (10 atoms, 8×8×8 k-mesh, 15×15×15 k-mesh for the density of states, spin-polarised): 45 s on 16 vCPUs (AMD EPYC)."]}}